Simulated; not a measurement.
{"series": "CHCHNH*, on the clean faces of conductors", "what_changes": "the face", "about": "These values are gathered from the members' own records, and the series may have further members that aren't given here. A pair of members is compared in the methods that have both. The methods disagree on it if two put it in opposite orders, each by more than any stated margin, and it's otherwise too close to tell if one is within that margin. Signs are counted likewise. A percentage is null where the mean size is within the margin. Agreement between methods doesn't show that they're right.", "quantities": [{"quantity": "the energy of 2 CH4(g) + NH3(g) → CHCHNH* + 4 H2(g), in eV", "methods_and_checks": ["Plane-wave PAW DFT. rev-vdW-DF2 made the structures and vibrations, from starts that learned potentials proposed, and r²SCAN+rVV10, optB88-vdW and RPBE are single points on those structures. optB88-vdW is close kin to rev-vdW-DF2, so their agreement shows little, and RPBE has no dispersion, so it binds large fragments too weakly. A star marks what is adsorbed. Each fragment is alone in its cell on a clean face, where a film that grows is crowded and rough. Energies are electronic, with no zero-point energy unless they say so. Against 9 binding energies of H, O and small molecules on Ru, Rh and Ir, derived from measurements, the mean absolute error was 0.33 eV (29% of the mean size) in rev-vdW-DF2, 0.49 (43%) in r²SCAN+rVV10, 0.33 (29%) in optB88-vdW and 0.29 (25%) in RPBE. In rev-vdW-DF2, all of them were too strong. RPBE's error is mostly that of NH₃ and two alkanes, which it binds too weakly or not at all. In rev-vdW-DF2, 7 differences between them of over 0.2 eV (0.61 on average) were 25% off, and 100% had the right sign. So rev-vdW-DF2 missed our pass mark (0.2 eV and 25%, with differences under 50% off and 85% right in sign). Trends between faces are barely tested. No measured case had a halogen, a precursor or a large ligand, or was on Mo or a compound."], "members": [{"member": "CoSi₂(110)", "rev-vdW-DF2": 1.37, "r²SCAN+rVV10": 1.37, "optB88-vdW": 1.38, "RPBE": 2.47}, {"member": "NiAl(100)", "rev-vdW-DF2": 0.64, "r²SCAN+rVV10": 0.8, "optB88-vdW": 0.52, "RPBE": 1.62}, {"member": "NiAl(110)", "rev-vdW-DF2": 2.3, "r²SCAN+rVV10": 2.54, "optB88-vdW": 2.21, "RPBE": 3.32}, {"member": "NiSi(010)", "rev-vdW-DF2": 1.41, "r²SCAN+rVV10": 1.46, "optB88-vdW": 1.37, "RPBE": 2.41}, {"member": "NiSi₂(111)", "rev-vdW-DF2": 1.99, "r²SCAN+rVV10": 2.19, "optB88-vdW": 1.87, "RPBE": 2.82}, {"member": "Ni₂Al₃(10-11)", "rev-vdW-DF2": 0.9, "r²SCAN+rVV10": 1.17, "optB88-vdW": 0.76, "RPBE": 1.7}], "agreement": {"margin": 0.05, "all methods but RPBE": {"on_each_member's_sign": {"agree": 6, "disagree": 0}, "on_each_pair's_order": {"agree": 14, "disagree": 0, "too_close_to_tell": 1}}, "all methods": {"on_each_member's_sign": {"agree": 6, "disagree": 0}, "on_each_pair's_order": {"agree": 14, "disagree": 1}}, "r²SCAN+rVV10 against rev-vdW-DF2": {"on_each_member's_sign": {"agree": 6, "disagree": 0}, "on_each_pair's_order": {"agree": 14, "disagree": 0, "too_close_to_tell": 1}, "mean_difference": 0.153, "mean_absolute_difference_as_percent_of_the_mean_size": 10.7, "mean_absolute_difference_in_changes_between_members_as_percent_of_their_mean_size": 16.9}, "optB88-vdW against rev-vdW-DF2": {"on_each_member's_sign": {"agree": 6, "disagree": 0}, "on_each_pair's_order": {"agree": 14, "disagree": 0, "too_close_to_tell": 1}, "mean_difference": -0.0833, "mean_absolute_difference_as_percent_of_the_mean_size": 6.0, "mean_absolute_difference_in_changes_between_members_as_percent_of_their_mean_size": 8.8}, "RPBE against rev-vdW-DF2": {"on_each_member's_sign": {"agree": 6, "disagree": 0}, "on_each_pair's_order": {"agree": 14, "disagree": 0, "too_close_to_tell": 1}, "mean_difference": 0.955, "mean_absolute_difference_as_percent_of_the_mean_size": 66.6, "mean_absolute_difference_in_changes_between_members_as_percent_of_their_mean_size": 18.0}}}]}